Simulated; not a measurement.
{"formula": "Ba2Pd3As2", "space_group": "P2_1/c", "property": "relaxed structure and formation energy", "method": {"name": "r²SCAN+rVV10", "program": "dft"}, "notes": ["A learned potential took the relaxation's first steps, and DFT finished it. No distortion of lower symmetry was looked for, except any that an order of spins or orbitals brings, so the crystal may be unstable against one.", "The hull is built from a list of measured and predicted phases of these elements, in the same method. Most of those were relaxed by a learned potential and then loosely by DFT, which in a few left the potential's cell as it was.", "In our tests the cohesive energies of 22 transition metals missed by 0.4 eV per atom on average, and a compound carries its elements' errors in proportion.", "The states at the Fermi level are averaged over about 0.1 eV.", "A label such as Pd1 counts that element's sites, in the structure's order.", "The formation energy is relative to bcc Ba, fcc Pd (ferromagnetic in r²SCAN+rVV10, unlike the real metal; the moments lower that metal by about 10 meV per Pd atom) and grey As.", "Our list of phases has no other structure of this formula, so none was compared."], "structure": {"cell": {"a": 6.569, "b": 6.879, "c": 8.363, "beta": 112.03}, "sites": [["Ba", "4e", 0.2026, 0.1184, 0.3864], ["Pd", "2a", 0, 0, 0], ["Pd", "4e", 0.4113, 0.5881, 0.3433], ["As", "4e", 0.3311, 0.6908, 0.6024]], "relaxed_in": "r²SCAN+rVV10", "before_relaxation": {"source": "a calculated one from the Alexandria database", "space_group": "P2_1/c", "cell": {"a": 6.891, "b": 6.777, "c": 8.487, "beta": 110.87}, "sites": [["Ba", "4e", 0.2141, 0.1223, 0.3865], ["Pd", "2a", 0, 0, 0], ["Pd", "4e", 0.4141, 0.5934, 0.3429], ["As", "4e", 0.3254, 0.6838, 0.5995]]}}, "values": {"formation_energy_eV_per_atom": -0.9, "energy_above_hull_meV_per_atom": 60, "cohesive_energy_eV_per_atom": 4.32, "band_gap_eV": 0.0, "states_at_fermi_level_per_eV_per_atom": 0.15, "unenhanced_sommerfeld_coefficient_mJ_per_K2_per_mol_of_atoms": 0.34, "density_g_per_cm3": 7.05, "volume_Å3_per_atom": 25.02, "magnetic_order": "none", "dimensions_of_bonding": 3, "is_polar": false, "nearest_neighbours_Å": {"Pd–As": 2.41, "Ba–Pd": 3.11}, "neighbours": {"Ba": "8 Pd at 3.11 to 3.96 Å, 4 As at 3.30 to 3.78 Å and 1 Ba at 3.99 Å [3 more As at 4.25 to 4.30 Å]", "Pd1": "2 As at 2.41 Å (180° apart) and 4 Ba (2 at 3.11 and 2 at 3.24 Å)", "Pd2": "3 As (1 at 2.42, 1 at 2.49 and 1 at 2.52 Å), 1 Pd at 2.72 Å and 5 Ba at 3.36 to 3.82 Å [2 more Pd at 3.47 to 3.64 Å]", "As": "4 Pd at 2.41 to 2.52 Å and 3 Ba (1 at 3.30, 1 at 3.39 and 1 at 3.52 Å)"}, "lowest_mixture_of_other_formulas": [{"formula": "BaPdAs", "space_group": "P6_3/mmc", "share_of_atoms": 0.643, "formation_energy_eV_per_atom": -1.07, "structure_is_by_analogy": true}, {"formula": "BaPd3As", "space_group": "I4_1md", "share_of_atoms": 0.357, "formation_energy_eV_per_atom": -0.761, "structure_is_by_analogy": true}], "energy_above_that_mixture_meV_per_atom": 60}, "notes_on_the_results": {"notes": ["Through its 4 As, Ba shares edges with 2 Ba and 2 Pd, and corners with 8 Ba (Ba–As–Ba 75 to 144°) and 12 Pd. Through its 2 As, Pd1 shares corners with 8 Ba and 6 Pd (Pd–As–Pd 90 to 122°). Through its 3 As, Pd2 shares edges with 2 Ba and 1 Pd, and corners with 8 Ba and 7 Pd (Pd–As–Pd 90 to 147°).", "The relaxed crystal is itself among the listed phases, one from Alexandria.", "No lower state came from starting with parallel spins.", "It has no gap, as the valence and conduction bands overlap, by at least 0.22 eV."], "on_the_method": {"known_error": "On compounds with a large volume per atom in our tests, it missed measured formation enthalpies by 0.06 eV per atom and volumes by 1.7% on average. Its competing phases and elements may have used any of our builds. Put on one zero, their energies agreed within 0.13 meV per atom in nine of ten, but about one magnetic run in fifty ended in another state."}}, "run_times": {"relaxation_and_ground_state": ["The learned potential PET-MAD, first guess at the structure, which DFT may not use (14 atoms): 10 s on 4 vCPUs (AMD EPYC).", "r²SCAN+rVV10 single point (14 atoms, 24 k-points, spin-polarised): 20 s on 4 vCPUs (AMD EPYC).", "r²SCAN+rVV10 single point, 4 runs (14 atoms): from 9 s (120 k-points, light settings) to 16 s (252 k-points) on 16 vCPUs (AMD EPYC), summing to 52 s.", "r²SCAN+rVV10 relaxation (14 atoms, 120 k-points, 8 steps): 27 s on 16 vCPUs (AMD EPYC).", "r²SCAN+rVV10 single point with band energies, 3 runs (14 atoms, 150 k-points): from 14 s (bands at 27 k-points) to 25 s (bands at 213 k-points) on 16 vCPUs (AMD EPYC), summing to 54 s.", "Together these used 37 vCPU-minutes."]}}